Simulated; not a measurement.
{"formula": "Ba2ZrS4", "space_group": "Pnma", "property": "refractive index and optical absorption", "method": {"name": "r²SCAN+rVV10 by independent particles, moved to HSE06's gap, without excitons, local fields, phonons or spin–orbit coupling", "program": "dft", "known_error": "In our tests on 54 crystals with direct gaps over 1.2 eV, it missed the refractive index measured below the gap by 3% on average, while Abbe numbers were about a quarter too high, and absorption near the edge was often only half the measured."}, "notes": ["The onsets share the error of HSE06's gap. In our tests on 150 semiconductors to which it gave 1 to 4 eV, HSE06 missed the measured gap by 0.3 eV on average, and was up to about 1 eV too narrow in ionic ones.", "The remaining notes are on the crystal's structure and ground state.", "The gap in r²SCAN+rVV10 is typically 20 to 30% too narrow, by our tests."], "caution": "The crystal's structure or ground state is in some doubt; see the notes after the results.", "structure": {"cell": {"a": 9.174, "b": 7.053, "c": 12.774}, "sites": [["Ba", "4c", 0.0214, 0.25, 0.1805], ["Ba", "4c", 0.3772, 0.25, 0.9335], ["Zr", "4c", 0.2829, 0.25, 0.5727], ["S", "4c", 0.0428, 0.25, 0.9177], ["S", "4c", 0.1877, 0.25, 0.3988], ["S", "8d", 0.169, 0.5142, 0.6524]], "relaxed_in": "r²SCAN+rVV10", "starting_structure": "a guess, made by putting other elements into another crystal's structure, and relaxing or resizing it with learned potentials"}, "values": {"refractive_index_at_long_wavelengths": 2.27, "electronic_permittivity": 5.15, "refractive_index_at_589_nm": 2.39, "refractive_index_at_589_nm_by_polarisation": {"along a": 2.45, "along b": 2.4, "along c": 2.34}, "birefringence_at_long_wavelengths": 0.09, "birefringence_at_589_nm": 0.105, "abbe_number": 13, "onset_of_direct_absorption_at_1_per_μm_eV": 3.65, "onset_above_band_gap_eV": 0.42, "onset_of_direct_absorption_at_10_per_μm_eV": 3.9, "direct_absorption_at_589_nm_per_μm": 0, "efficiency_of_an_ideal_solar_cell_0.5_μm_thick_by_direct_absorption_percent": 0.7}, "ground_state": {"method": "r²SCAN+rVV10", "program": "dft", "energy_above_hull_meV_per_atom": 103, "magnetic_order": "none"}, "notes_on_the_results": {"notes": ["Every transition is moved up by 0.52 eV, which makes the least direct gap 3.23 eV, as in HSE06. That is also its band gap.", "The transition across r²SCAN+rVV10's least direct gap, at Γ, is forbidden or nearly so: its Kane energy 2|p|²/m is under 0.01 eV. The first transition at that point whose mean Kane energy is 1 eV or more lies 0.59 eV higher.", "Direct absorption that is under 1 per μm, but can still matter in a thick piece, begins at the least direct gap of 3.23 eV.", "Some polarisation reaches 1 per μm at 3.57 eV, and at 3.77 eV all of them do, a spread of 0.20 eV. By axis, it is first reached at 3.77 eV along a, 3.57 eV along b and 3.74 eV along c.", "Up to 10 eV, the mean ε₂, smoothed by 0.1 eV, has a peak of 7.9 at 4.7 eV.", "The remaining notes are on the crystal's structure and ground state.", "The crystal lies 103 meV per atom above another structure of this formula, one from the Materials Project in space group I4/mmm."]}, "run_times": {"this_property": ["HSE06 single point with band energies (28 atoms, 12 k-points, bands at 6 k-points): 35 s on 32 vCPUs (Intel Xeon).", "r²SCAN+rVV10 single point with independent-particle optics (28 atoms, 24 k-points, 317 bands, k·p interpolation between the k-points): 2.1 min on 16 vCPUs (Intel Xeon).", "r²SCAN+rVV10 single point with independent-particle optics (28 atoms, 24 k-points, 1 k-point for the optics, 121 empty bands): 17 s on 16 vCPUs (AMD EPYC).", "Together these used 57 vCPU-minutes."]}}